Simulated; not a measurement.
{"formula": "RhAg2Ga8", "space_group": "C2/m", "property": "electric field gradients and quadrupole couplings", "method": {"name": "r²SCAN", "program": "dft", "known_error": "In our tests on 74 crystals, 83 quadrupole couplings of various elements lay typically 10% from the measured ones, and within 25% four times in five, though small ones can be far off."}, "notes": ["The gradients are for atoms at rest. Vzz is the tensor's principal value of largest size. A coupling is the size of eQVzz/h, for the isotope's tabulated quadrupole moment Q (Stone, IAEA, INDC(NDS)-0833, 2021). A site's number counts its element's sites in the structure's order."], "caution": "Some of these results are doubtful; see the notes after them.", "values": {"sites": {"Rh": {"Vzz_1e21_V_per_m2": -3.46, "asymmetry": 0.51}, "Ag": {"Vzz_1e21_V_per_m2": 5.03, "asymmetry": 0.75}, "Ga1": {"Vzz_1e21_V_per_m2": -12.0, "asymmetry": 0.52, "Vzz_axis": "at 14° to its shortest bond (to Rh)", "isotope": "69Ga", "quadrupole_coupling_size_MHz": 49.8, "highest_NQR_line_MHz": 26.0}, "Ga2": {"Vzz_1e21_V_per_m2": -4.57, "asymmetry": 0.55, "Vzz_axis": "towards a neighbouring Rh", "isotope": "69Ga", "quadrupole_coupling_size_MHz": 18.9, "highest_NQR_line_MHz": 9.9}, "Ga3": {"Vzz_1e21_V_per_m2": -4.05, "asymmetry": 0.83, "Vzz_axis": "towards a neighbouring Ag", "isotope": "69Ga", "quadrupole_coupling_size_MHz": 16.8, "highest_NQR_line_MHz": 9.28}, "Ga4": {"Vzz_1e21_V_per_m2": 14.8, "asymmetry": 0.04, "Vzz_axis": "along a", "isotope": "69Ga", "quadrupole_coupling_size_MHz": 61.2, "highest_NQR_line_MHz": 30.6}}}, "structure": {"cell": {"a": 17.276, "b": 4.204, "c": 5.346, "beta": 95.87}, "sites": [["Rh", "2a", 0, 0, 0], ["Ag", "4i", 0.3128, 0, 0.441], ["Ga", "4i", 0.1111, 0, 0.3309], ["Ga", "4i", 0.129, 0, 0.8217], ["Ga", "4i", 0.2911, 0, 0.9186], ["Ga", "4i", 0.4914, 0, 0.2619]], "relaxed_in": "r²SCAN", "starting_structure": "a calculated one from the Alexandria database"}, "ground_state": {"method": "r²SCAN", "program": "dft", "energy_above_hull_meV_per_atom": 67, "magnetic_order": "none"}, "notes_on_the_results": {"notes": ["By Löwdin's projections, Ga1's p orbital along the axis of Vzz holds 0.81 electrons, and the two across it 0.59 each on average; Ga2's p orbital along the axis of Vzz holds 0.77 electrons, and the two across it 0.71 each on average; Ga4's p orbital along the axis of Vzz holds 0.46 electrons, and the two across it 0.71 each on average. These counts move charge from anions to cations, so they compare only between sites with like neighbours, and to about 0.03 electron. In our tests such counts followed large changes of a gradient, but not always those of about 10%.", "At Rh and Ag, a coarser mesh of k-points may change the gradient by up to a quarter, or by 0.04 × 10²¹ V/m² where it is small.", "Where the asymmetry is near 1, Vzz's sign and axis say little."]}, "run_times": {"this_property": ["r²SCAN single point with electric field gradients, 2 runs (11 atoms): 15 s (480 k-points) and 28 s (1,050 k-points) on 16 vCPUs (AMD EPYC).", "r²SCAN single point (11 atoms, 480 k-points): 22 s on 16 vCPUs (AMD EPYC).", "Together these used 17 vCPU-minutes."]}}